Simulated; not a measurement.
{"formula": "CaMo2O4", "space_group": "Pnma", "property": "infrared spectrum", "method": {"name": "r²SCAN+U (U = 2.7 eV on Mo), from the harmonic vibrations at Γ and the Born charges, with those charges from Berry phases, and with the electronic permittivity in HSE06", "program": "dft", "known_error": "In our tests of r²SCAN on 200 measured infrared and Raman lines of 41 crystals, half of the frequencies were within 1.6% and nine in ten within 7%, soft ones worst, but no intensity was compared with a measurement; none of those tests was on a magnet."}, "notes": ["By symmetry, the optical modes are 14Ag + 7B1g + 14B2g + 7B3g, seen in Raman spectra alone; 13B1u + 6B2u + 13B3u, seen in infrared spectra alone; and 7Au, seen in neither.", "Only a few kinds of bond are examined in naming a mode's motion, so it may also stretch others.", "The magnetic order has less symmetry than the atoms, and the modes are averaged over its domains, so any splitting that it causes is left out.", "The lines are at their harmonic, transverse frequencies. Stability away from Γ wasn't calculated. Intensities are areas, averaged over directions and for a mole of the formula as it's written. A relative one has the largest as 100, and is null where symmetry forbids the line. Brackets give the direction of the field that is absorbed. Only the main shares of the kinetic energy are given.", "The remaining notes are on the crystal's structure and ground state.", "The gap in r²SCAN+U may be too narrow, but a U on Mo or W can also open a gap in a crystal that is really a metal.", "r²SCAN+U can choose the wrong magnetic order, or give one to a crystal that really has none."], "caution": "Some of these results are doubtful; see the notes after them.", "values": {"infrared_active_lines": 32, "strongest_line_cm-1": 442, "its_intensity_km_per_mol": 929, "total_intensity_km_per_mol": 5011, "highest_polar_longitudinal_frequency_cm-1": 712, "lines": [{"frequency_cm-1": 82, "symmetry": "B3u (∥ a)", "relative_intensity": 0, "raman_active": false, "kinetic_energy": "Mo 66%, O 28%"}, {"frequency_cm-1": 82, "symmetry": "Ag", "relative_intensity": null, "raman_active": true, "kinetic_energy": "Mo 60%, O 33%"}, {"frequency_cm-1": 88, "symmetry": "Au", "relative_intensity": null, "raman_active": false, "kinetic_energy": "Mo 78%, O 20%"}, {"frequency_cm-1": 101, "symmetry": "Au", "relative_intensity": null, "raman_active": false, "kinetic_energy": "Mo 73%, O 18%"}, {"frequency_cm-1": 101, "symmetry": "B1u (∥ c)", "relative_intensity": 0, "raman_active": false, "kinetic_energy": "Mo 67%, O 20%"}, {"frequency_cm-1": 116, "symmetry": "B1g", "relative_intensity": null, "raman_active": true, "kinetic_energy": "Mo 70%, O 18%"}, {"frequency_cm-1": 122, "symmetry": "B2u (∥ b)", "relative_intensity": 0, "raman_active": false, "kinetic_energy": "Mo 81%, O 17%"}, {"frequency_cm-1": 129, "symmetry": "B3u (∥ a)", "relative_intensity": 1, "raman_active": false, "kinetic_energy": "Mo 59%, O 22%, Ca 19%"}, {"frequency_cm-1": 142, "symmetry": "B3g", "relative_intensity": null, "raman_active": true, "kinetic_energy": "Mo 48%, Ca 42%"}, {"frequency_cm-1": 145, "symmetry": "B3g", "relative_intensity": null, "raman_active": true, "kinetic_energy": "Mo 67%, Ca 21%"}, {"frequency_cm-1": 147, "symmetry": "B2g", "relative_intensity": null, "raman_active": true, "kinetic_energy": "Mo 64%, O 31%"}, {"frequency_cm-1": 154, "symmetry": "B1u (∥ c)", "relative_intensity": 0, "raman_active": false, "kinetic_energy": "Mo 60%, Ca 26%"}, {"frequency_cm-1": 155, "symmetry": "B1g", "relative_intensity": null, "raman_active": true, "kinetic_energy": "Ca 82%"}, {"frequency_cm-1": 158, "symmetry": "Au", "relative_intensity": null, "raman_active": false, "kinetic_energy": "Ca 87%"}, {"frequency_cm-1": 162, "symmetry": "Ag", "relative_intensity": null, "raman_active": true, "kinetic_energy": "Ca 47%, Mo 36%, O 17%"}, {"frequency_cm-1": 164, "symmetry": "B2g", "relative_intensity": null, "raman_active": true, "kinetic_energy": "Mo 68%, O 17%"}, {"frequency_cm-1": 166, "symmetry": "B2u (∥ b)", "relative_intensity": 5, "raman_active": false, "kinetic_energy": "Ca 82%, Mo 16%"}, {"frequency_cm-1": 168, "symmetry": "B3g", "relative_intensity": null, "raman_active": true, "kinetic_energy": "Mo 58%, Ca 35%"}, {"frequency_cm-1": 170, "symmetry": "Ag", "relative_intensity": null, "raman_active": true, "kinetic_energy": "Ca 52%, Mo 32%, O 16%"}, {"frequency_cm-1": 176, "symmetry": "B1g", "relative_intensity": null, "raman_active": true, "kinetic_energy": "Mo 89%"}, {"frequency_cm-1": 180, "symmetry": "B1u (∥ c)", "relative_intensity": 0, "raman_active": false, "kinetic_energy": "Mo 74%, O 22%"}, {"frequency_cm-1": 200, "symmetry": "B3u (∥ a)", "relative_intensity": 11, "raman_active": false, "kinetic_energy": "Ca 45%, Mo 34%, O 21%"}, {"frequency_cm-1": 200, "symmetry": "B2g", "relative_intensity": null, "raman_active": true, "kinetic_energy": "Mo 49%, Ca 26%, O 24%"}, {"frequency_cm-1": 207, "symmetry": "Ag", "relative_intensity": null, "raman_active": true, "kinetic_energy": "Mo 58%, O 36%"}, {"frequency_cm-1": 210, "symmetry": "B3u (∥ a)", "relative_intensity": 12, "raman_active": false, "kinetic_energy": "Mo 48%, O 31%, Ca 21%"}, {"frequency_cm-1": 217, "symmetry": "B2g", "relative_intensity": null, "raman_active": true, "kinetic_energy": "O 42%, Mo 37%, Ca 21%"}, {"frequency_cm-1": 220, "symmetry": "B1u (∥ c)", "relative_intensity": 8, "raman_active": false, "kinetic_energy": "O 69%, Ca 17%"}, {"frequency_cm-1": 248, "symmetry": "Ag", "relative_intensity": null, "raman_active": true, "kinetic_energy": "Mo 82%"}, {"frequency_cm-1": 255, "symmetry": "B2g", "relative_intensity": null, "raman_active": true, "kinetic_energy": "Ca 73%, Mo 17%"}, {"frequency_cm-1": 259, "symmetry": "B1u (∥ c)", "relative_intensity": 13, "raman_active": false, "kinetic_energy": "Ca 68%, O 21%"}, {"frequency_cm-1": 267, "symmetry": "B3u (∥ a)", "relative_intensity": 2, "raman_active": false, "kinetic_energy": "Ca 54%, Mo 35%"}, {"frequency_cm-1": 271, "symmetry": "B1u (∥ c)", "relative_intensity": 0, "raman_active": false, "kinetic_energy": "Ca 57%, Mo 31%"}, {"frequency_cm-1": 275, "symmetry": "Ag", "relative_intensity": null, "raman_active": true, "kinetic_energy": "Ca 46%, O 28%, Mo 26%"}, {"frequency_cm-1": 280, "symmetry": "B3u (∥ a)", "relative_intensity": 3, "raman_active": false, "kinetic_energy": "O 48%, Ca 37%"}, {"frequency_cm-1": 281, "symmetry": "B2g", "relative_intensity": null, "raman_active": true, "kinetic_energy": "Mo 81%, O 17%"}, {"frequency_cm-1": 281, "symmetry": "B2g", "relative_intensity": null, "raman_active": true, "kinetic_energy": "Ca 47%, Mo 32%, O 21%"}, {"frequency_cm-1": 305, "symmetry": "Ag", "relative_intensity": null, "raman_active": true, "kinetic_energy": "Mo 39%, O 35%, Ca 26%"}, {"frequency_cm-1": 354, "symmetry": "B3u (∥ a)", "relative_intensity": 1, "raman_active": false, "kinetic_energy": "O 85%"}, {"frequency_cm-1": 384, "symmetry": "B1u (∥ c)", "relative_intensity": 35, "raman_active": false, "kinetic_energy": "O 87%"}, {"frequency_cm-1": 385, "symmetry": "Ag", "relative_intensity": null, "raman_active": true, "kinetic_energy": "O 64%, Mo 34%"}, {"frequency_cm-1": 402, "symmetry": "B2g", "relative_intensity": null, "raman_active": true, "kinetic_energy": "O 83%", "motion": "stretches Mo–O"}, {"frequency_cm-1": 407, "symmetry": "B2u (∥ b)", "relative_intensity": 33, "raman_active": false, "kinetic_energy": "O 83%, Mo 17%", "motion": "stretches Mo–O"}, {"frequency_cm-1": 408, "symmetry": "B3g", "relative_intensity": null, "raman_active": true, "kinetic_energy": "O 86%", "motion": "stretches Mo–O"}, {"frequency_cm-1": 408, "symmetry": "B1g", "relative_intensity": null, "raman_active": true, "kinetic_energy": "O 84%", "motion": "stretches Mo–O"}, {"frequency_cm-1": 409, "symmetry": "Au", "relative_intensity": null, "raman_active": false, "kinetic_energy": "O 83%, Mo 17%", "motion": "stretches Mo–O"}, {"frequency_cm-1": 421, "symmetry": "B2g", "relative_intensity": null, "raman_active": true, "kinetic_energy": "O 89%", "motion": "stretches Mo–O"}, {"frequency_cm-1": 421, "symmetry": "Ag", "relative_intensity": null, "raman_active": true, "kinetic_energy": "O 91%", "motion": "stretches Mo–O"}, {"frequency_cm-1": 426, "symmetry": "Au", "relative_intensity": null, "raman_active": false, "kinetic_energy": "O 96%", "motion": "stretches Mo–O"}, {"frequency_cm-1": 427, "symmetry": "B2u (∥ b)", "relative_intensity": 11, "raman_active": false, "kinetic_energy": "O 99%", "motion": "stretches Mo–O"}, {"frequency_cm-1": 431, "symmetry": "B1u (∥ c)", "relative_intensity": 6, "raman_active": false, "kinetic_energy": "O 82%, Mo 18%", "motion": "stretches Mo–O"}, {"frequency_cm-1": 431, "symmetry": "B3u (∥ a)", "relative_intensity": 82, "raman_active": false, "kinetic_energy": "O 83%, Mo 17%", "motion": "stretches Mo–O"}, {"frequency_cm-1": 434, "symmetry": "B3g", "relative_intensity": null, "raman_active": true, "kinetic_energy": "O 96%", "motion": "stretches Mo–O"}, {"frequency_cm-1": 435, "symmetry": "B1g", "relative_intensity": null, "raman_active": true, "kinetic_energy": "O 100%", "motion": "stretches Mo–O"}, {"frequency_cm-1": 440, "symmetry": "B1g", "relative_intensity": null, "raman_active": true, "kinetic_energy": "O 95%", "motion": "stretches Mo–O"}, {"frequency_cm-1": 441, "symmetry": "B3g", "relative_intensity": null, "raman_active": true, "kinetic_energy": "O 97%", "motion": "stretches Mo–O"}, {"frequency_cm-1": 442, "symmetry": "Au", "relative_intensity": null, "raman_active": false, "kinetic_energy": "O 88%", "motion": "stretches Mo–O"}, {"frequency_cm-1": 442, "symmetry": "B2u (∥ b)", "relative_intensity": 100, "raman_active": false, "kinetic_energy": "O 86%", "motion": "stretches Mo–O"}, {"frequency_cm-1": 448, "symmetry": "B3u (∥ a)", "relative_intensity": 4, "raman_active": false, "kinetic_energy": "O 85%, Mo 15%", "motion": "stretches Mo–O"}, {"frequency_cm-1": 450, "symmetry": "Ag", "relative_intensity": null, "raman_active": true, "kinetic_energy": "O 97%", "motion": "stretches Mo–O"}, {"frequency_cm-1": 453, "symmetry": "B1u (∥ c)", "relative_intensity": 22, "raman_active": false, "kinetic_energy": "O 84%, Mo 16%", "motion": "stretches Mo–O"}, {"frequency_cm-1": 455, "symmetry": "B2g", "relative_intensity": null, "raman_active": true, "kinetic_energy": "O 97%", "motion": "stretches Mo–O"}, {"frequency_cm-1": 459, "symmetry": "Ag", "relative_intensity": null, "raman_active": true, "kinetic_energy": "O 91%", "motion": "stretches Mo–O"}, {"frequency_cm-1": 464, "symmetry": "B2g", "relative_intensity": null, "raman_active": true, "kinetic_energy": "O 94%", "motion": "stretches Mo–O"}, {"frequency_cm-1": 485, "symmetry": "B1u (∥ c)", "relative_intensity": 86, "raman_active": false, "kinetic_energy": "O 88%", "motion": "stretches Mo–O"}, {"frequency_cm-1": 492, "symmetry": "Au", "relative_intensity": null, "raman_active": false, "kinetic_energy": "O 93%", "motion": "stretches Mo–O"}, {"frequency_cm-1": 492, "symmetry": "B2u (∥ b)", "relative_intensity": 36, "raman_active": false, "kinetic_energy": "O 92%", "motion": "stretches Mo–O"}, {"frequency_cm-1": 493, "symmetry": "B3g", "relative_intensity": null, "raman_active": true, "kinetic_energy": "O 91%", "motion": "stretches Mo–O"}, {"frequency_cm-1": 493, "symmetry": "B1g", "relative_intensity": null, "raman_active": true, "kinetic_energy": "O 91%", "motion": "stretches Mo–O"}, {"frequency_cm-1": 512, "symmetry": "B3u (∥ a)", "relative_intensity": 37, "raman_active": false, "kinetic_energy": "O 94%", "motion": "stretches Mo–O"}, {"frequency_cm-1": 520, "symmetry": "Ag", "relative_intensity": null, "raman_active": true, "kinetic_energy": "O 94%", "motion": "stretches Mo–O"}, {"frequency_cm-1": 533, "symmetry": "Ag", "relative_intensity": null, "raman_active": true, "kinetic_energy": "O 98%", "motion": "stretches Mo–O"}, {"frequency_cm-1": 542, "symmetry": "B2g", "relative_intensity": null, "raman_active": true, "kinetic_energy": "O 91%", "motion": "stretches Mo–O"}, {"frequency_cm-1": 543, "symmetry": "B3u (∥ a)", "relative_intensity": 0, "raman_active": false, "kinetic_energy": "O 91%", "motion": "stretches Mo–O"}, {"frequency_cm-1": 548, "symmetry": "B1u (∥ c)", "relative_intensity": 2, "raman_active": false, "kinetic_energy": "O 91%", "motion": "stretches Mo–O"}, {"frequency_cm-1": 580, "symmetry": "B1u (∥ c)", "relative_intensity": 0, "raman_active": false, "kinetic_energy": "O 93%", "motion": "stretches Mo–O"}, {"frequency_cm-1": 594, "symmetry": "B2g", "relative_intensity": null, "raman_active": true, "kinetic_energy": "O 91%", "motion": "stretches Mo–O"}, {"frequency_cm-1": 599, "symmetry": "B3u (∥ a)", "relative_intensity": 0, "raman_active": false, "kinetic_energy": "O 84%", "motion": "stretches Mo–O"}, {"frequency_cm-1": 653, "symmetry": "B3u (∥ a)", "relative_intensity": 4, "raman_active": false, "kinetic_energy": "O 97%", "motion": "stretches Mo–O"}, {"frequency_cm-1": 668, "symmetry": "B1u (∥ c)", "relative_intensity": 23, "raman_active": false, "kinetic_energy": "O 94%", "motion": "stretches Mo–O"}, {"frequency_cm-1": 677, "symmetry": "Ag", "relative_intensity": null, "raman_active": true, "kinetic_energy": "O 94%", "motion": "stretches Mo–O"}, {"frequency_cm-1": 706, "symmetry": "B2g", "relative_intensity": null, "raman_active": true, "kinetic_energy": "O 91%", "motion": "stretches Mo–O"}]}, "structure": {"cell": {"a": 9.511, "b": 3.102, "c": 11.322}, "sites": [["Ca", "4c", 0.2396, 0.25, 0.1564], ["Mo", "4c", 0.0604, 0.25, 0.3844], ["Mo", "4c", 0.0876, 0.25, 0.8985], ["O", "4c", 0.0897, 0.25, 0.5742], ["O", "4c", 0.297, 0.25, 0.8229], ["O", "4c", 0.3792, 0.25, 0.5305], ["O", "4c", 0.4722, 0.25, 0.2839]], "relaxed_in": "r²SCAN+U (U = 2.7 eV on Mo)", "starting_structure": "a calculated one from the Materials Project"}, "ground_state": {"method": "r²SCAN+U", "program": "dft", "energy_above_hull_meV_per_atom": 0, "magnetic_order": "antiferromagnetic"}, "notes_on_the_results": {"notes": ["Those differ slightly, which adds to the error of any difference between the runs, and can by itself fail a check.", "The field's k-mesh was a little too coarse. So HSE06's response is corrected by half of the change that PBEsol+U shows from that mesh to a converged one, since HSE06's electronic permittivity changed by about that share in our tests. Uncorrected, the mean electronic permittivity is 5.47. In our tests HSE06's electronic permittivity was 5% below the measured one in MnO, and 7 to 25% below PBEsol+U's in four oxides.", "The second strongest line, at 485 cm⁻¹, is 86% as strong as the strongest, so a small error could make them change places.", "The Born charges, as means over directions and each element's atoms, are 2.70 for Ca, 3.13 for Mo and −2.24 for O. A line's dipole needn't follow from the mean Born charges, since their principal values run from 2.33 to 3.57 for Mo and from −3.33 to −1.18 for O.", "The remaining notes are on the crystal's structure and ground state.", "The lowest calculated mixture of competing phases rests on the fitted energy of Mo, with which that metal's compounds are usually off by 0.1 eV for each of its atoms, and seldom by over 0.3. Alloys and other metal-rich compounds of Mo are left out in r²SCAN+U, and one of them might lower the mixture.", "In its magnetic order, a distortion shifts atoms by up to 0.03 Å, which is averaged out in the structure that is given.", "A U works against bonds between atoms of Mo or W, and favours moments in their place. In this crystal, atoms of Mo or W have moments, and their polyhedra share edges or faces. Not all such neighbours really bond. But if these do, their moments, their couplings and the gap may be false, and a form with shorter bonds may be more stable. An oxide may also seem much more stable than it is: of 36 with such moments, the U lowered the energy above the hull in 28, and by over 100 meV per atom in 11."]}, "run_times": {"this_property": ["r²SCAN+U finite-difference Γ-point phonons with their ground state (56 atoms, 16 k-points, spin-polarised): 14 min on 16 vCPUs (AMD EPYC).", "r²SCAN+U single point with Berry-phase polarisation, 43 runs (56 atoms, 24 k-points, spin-polarised): 48 s to 2.7 min each on 16 vCPUs, summing to 72 min.", "HSE06 single point (56 atoms, 4 k-points, spin-polarised): 93 s on 16 vCPUs (Intel Xeon).", "HSE06 DFPT permittivity and Born charges with their ground state (56 atoms, 4 k-points, spin-polarised): 46 min on 32 vCPUs (Intel Xeon).", "PBEsol+U single point, 2 runs (56 atoms, spin-polarised): 12 s (16 k-points) and 43 s (60 k-points) on 16 vCPUs (Intel Xeon).", "PBEsol+U single point with band energies, 2 runs (56 atoms, 60 k-points, spin-polarised): 68 s (bands at 36 k-points) and 2.0 min (bands at 58 k-points) on 16 vCPUs (Intel Xeon).", "PBEsol+U DFPT permittivity and Born charges with their ground state (56 atoms, 4 k-points, spin-polarised): 5.0 min on 16 vCPUs (Intel Xeon).", "PBEsol+U DFPT permittivity and Born charges with their ground state (56 atoms, 16 k-points, further k-points of its own for the field's response, spin-polarised): 83 s on 16 vCPUs (Intel Xeon).", "Together these used 51 vCPU-hours."]}}